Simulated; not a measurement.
{"formula": "BaCaRh4", "space_group": "F-43m", "property": "optical response and colour of a metal", "method": {"name": "r²SCAN", "program": "dft", "known_error": "In our tests on 21 metals, its reflectance near 633 nm missed the measured one by 4 percentage points in the median, but by 19 to 28 in copper, TiN and AuAl₂, and in an earlier test by 38 in VN."}, "notes": ["The spectrum is that of independent particles, without local fields or spin–orbit coupling. The free electrons' damping isn't calculated, but taken as 0.1 eV. The transitions between bands are smeared by 0.1 eV, and their lifetimes, which would smooth peaks and dips, are left out.", "A reflectance is a flat surface's at normal incidence, and the colour is that of its mirror reflection in daylight. They and ε are means over polarisations. The film is free-standing and has that mean ε, and the sunlight is AM1.5G. The sphere is far smaller than the wavelength, and a value for a range is a mean over photon energy. The dip is the lowest clear local minimum from 390 to 750 nm, and its place is only rough.", "These are the figures of the magnetic order that is given, and can change much with that order. The plasma energy and colour can be far off if the moments are false.", "The lowest plasmon is taken as the first energy at which ε₁ rises through zero with an ε₂ under 2, or under 5 if that zero is sharp. The strongest peak of energy loss can lie far higher. Over 8 eV ε₁ often grazes zero, so the plasmon can be many eV wide, and another zero could have counted. Its energy hasn't been tested against measurement."], "caution": "The crystal's structure or ground state is in some doubt; see the notes after the results.", "structure": {"cell": {"a": 7.692}, "sites": [["Ba", "4a", 0, 0, 0], ["Ca", "4c", 0.25, 0.25, 0.25], ["Rh", "16e", 0.6245, 0.6245, 0.6245]], "relaxed_in": "r²SCAN", "starting_structure": "a calculated one from the Alexandria database"}, "values": {"unscreened_plasma_energy_of_free_electrons_eV": 4.3, "lowest_plasmon_eV": 8.83, "interband_onset_eV": null, "reflectance_percent": {"450 nm": 44, "550 nm": 68, "633 nm": 69, "650 nm": 70}, "permittivity_at_633_nm": {"ε1": -14, "ε2": 19}, "dip_in_reflectance": {"wavelength_nm": 400, "reflectance_percent": 43}, "interband_ε2": {"0.5 eV": 71, "0.75 eV": 63, "1 eV": 47, "1.25 eV": 31, "1.5 eV": 31, "2 eV": 18, "3 eV": 11, "5 eV": 6.0}, "plasmonic_quality_−ε1/ε2_at_633_nm": 0.72, "colour_CIELAB": {"L*": 85, "a*": -3, "b*": 20, "C*": 20}, "sunlight_absorbed_by_an_opaque_piece_percent": 35, "daylight_through_a_10_nm_film_percent": 30, "absorption_of_a_small_sphere_in_water_um2_per_um3": {"400 to 700 nm": 21, "700 to 1350 nm": 4.0}, "mean_interband_ε2_from_800_to_2500_nm": 47}, "ground_state": {"method": "r²SCAN", "program": "dft", "energy_above_hull_meV_per_atom": 78, "magnetic_order": "ferromagnetic"}, "notes_on_the_results": {"notes": ["The mean ε₁ first rises through zero at 3.06 eV, but with an ε₂ of 11 that is too damped to count as a plasmon. The lowest zero that is sharp, or has little loss, is the plasmon at 8.83 eV.", "Up to 8 eV, the mean ε₂ of the transitions between bands has a local peak of 12 at 3.4 eV. It is already over 1 at 0.3 eV, the lowest energy that is looked at, so no onset is given. A clear window, in which it stays under 1 just above the plasmon, is looked for only where the plasmon lies under 5 eV.", "Between 0.5 and 5 eV, a small sphere of it in water absorbs with its most prominent peak at 2.53 eV, where its cross-section for each volume is 32 μm² per μm³ and ε is −3.5 + 8.5i. By 5 eV that cross-section has risen further, to 90. The sphere's plasmon needs ε₁ near −3.5 and a small ε₂.", "The remaining notes are on the crystal's structure and ground state.", "DFT often gives a metal weak moments that the real one lacks, so this one's may not be real."]}, "run_times": {"this_property": ["r²SCAN single point with independent-particle optics (6 atoms, 9×9×9 k-mesh, 110 bands, k·p interpolation between the k-points, spin-polarised): 78 s on 4 vCPUs (AMD EPYC)."]}}